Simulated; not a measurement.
{"formula": "TeO2", "space_group": "P4_12_12", "property": "surface energy and band edges", "of": {"face": "(1 0 1)", "termination": "Te, with O at 0.10 Å beneath it as cut"}, "method": {"name": "r²SCAN on a slab, with HSE06 for the band edges that are marked so", "program": "dft", "known_error": "In our tests on ten faces, ionisation energies were on average 0.4 eV off in HSE06 and 0.8 in r²SCAN, and up to 1.1 and 1.7 too low (MgO), and seven faces' affinities 0.3 and 0.4 eV off on average, and up to 0.9 and 1.2; the surface energy is untested."}, "notes": ["The band edges are the crystal's own, and leave out the face's states in the gap.", "The cut breaks 4.5 Te–O (2.13 Å) bonds per nm², for the two new faces together.", "The slab is bare and stoichiometric. A learned potential (PET-OMat) chose its cut and starting positions, from which r²SCAN relaxed it, with its middle held. A reconstruction may have been missed.", "The values leave out spin–orbit coupling.", "The remaining notes are on the crystal's structure and ground state.", "The gap in r²SCAN is typically 20 to 30% too narrow, by our tests."], "structure": {"cell": {"a": 4.845, "c": 7.7}, "sites": [["Te", "4a", 0.0299, 0.0299, 0], ["O", "8b", 0.1392, 0.2618, 0.1841]], "relaxed_in": "r²SCAN", "starting_structure": "a measured one from the Crystallography Open Database", "slab": {"atoms": 60, "thickness_A": 20.5, "surface_cell": {"a": 4.85, "b": 9.1, "gamma": 90.0}}}, "values": {"surface_energy_J_per_m2": 0.37, "ionisation_energy_eV": 6.5, "electron_affinity_eV": 3.07, "ionisation_energy_hse06_eV": 6.98, "electron_affinity_hse06_eV": 2.83, "gap_at_face_eV": 3.09, "filled_surface_states_above_valence_top_eV": 0.17, "empty_surface_states_below_conduction_bottom_eV": 0.17, "tensile_surface_stress_averaged_over_directions_N_per_m": 0.7, "outer_atoms_move_out_from_slab_middle_A": {"Te": -0.17}}, "ground_state": {"method": "r²SCAN", "program": "dft", "energy_above_hull_meV_per_atom": 0, "magnetic_order": "none"}, "run_times": {"this_property": ["The learned potential PET-OMat, first guess at the structure, which DFT may not use (12 atoms): 11 s on 4 vCPUs (AMD EPYC).", "The learned potential PET-OMat, screening and relaxations of candidate slabs, 3 runs (at most 128 atoms): from 53 s (1 face) to 7.4 min (14 faces) on 16 vCPUs (AMD EPYC), summing to 9.6 min.", "r²SCAN relaxation in a fixed cell, 6 runs (cell with vacuum): from 85 s (36 atoms, 16 k-points, 9 steps) to 9.1 min (60 atoms, 12 k-points, 8 steps) on 16 vCPUs, summing to 29 min.", "r²SCAN single point, 5 runs (cell with vacuum): from 12 s (36 atoms, 15 k-points) to 81 s (60 atoms, 15 k-points) on 16 vCPUs, summing to 3.9 min.", "r²SCAN single point, 7 runs: from 3 s (12 atoms, 75 k-points) to 23 s (36 atoms, 6 k-points, cell with vacuum) on 4 vCPUs (AMD EPYC), summing to 87 s.", "r²SCAN single point with band energies, 3 runs (cell with vacuum): from 42 s (36 atoms, 25 k-points, bands at 28 k-points) to 3.5 min (60 atoms, 15 k-points, bands at 18 k-points) on 16 vCPUs, summing to 6.0 min.", "r²SCAN single point with band energies, 2 runs (12 atoms, bands at 1 k-point): 3 s (32 k-points) and 4 s (75 k-points) on 4 vCPUs (AMD EPYC).", "HSE06 single point with band energies (12 atoms, 32 k-points, bands at 2 k-points): 29 s on 16 vCPUs (AMD EPYC).", "HSE06 single point, 3 runs (cell with vacuum): from 2.0 min (24 atoms, 9 k-points) to 5.1 min (36 atoms, 6 k-points) on 16 vCPUs, summing to 11 min.", "Together these used 16 vCPU-hours.", "These runs were for 3 cuts of its faces together."]}}